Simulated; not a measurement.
{"formula": "SrCeZn4", "space_group": "Imm2", "property": "magnetic ground state among collinear orders", "method": {"name": "r²SCAN", "program": "dft", "known_error": "On compounds of Ce, Yb and the actinides in our tests, it told rightly whether a magnet has a net moment or is an antiferromagnet in 29 of 41, and gave moments to 30 of 43 that have no magnetic order. Its competing phases and elements may have used any of our builds. Put on one zero, their energies agreed within 0.13 meV per atom in nine of ten, but about one magnetic run in fifty ended in another state."}, "notes": ["The moments are spins alone, and a site's is that within a sphere whose radius is about 0.4 of its atom's shortest bond.", "The polarisation is averaged over about 0.1 eV.", "r²SCAN leaves the 4f electron of trivalent Ce at the Fermi level, which can make an insulator a metal. A partly filled 4f shell has several states in r²SCAN, and a calculation can end in one that is up to 0.1 eV per atom above the lowest.", "r²SCAN can give a metal moments that are too large, or that the real one lacks, and can choose the wrong order.", "The moment on Ce is the spin alone, without the orbital moment, which opposes the spin and is usually larger."], "caution": "Some of these results are doubtful; see the notes after them.", "structure": {"cell": {"a": 4.603, "b": 7.621, "c": 7.679}, "sites": [["Sr", "2a", 0, 0, 0], ["Ce", "2b", 0, 0.5, 0.0743], ["Zn", "4d", 0, 0.1867, 0.3751], ["Zn", "4d", 0, 0.2939, 0.7075]], "relaxed_in": "r²SCAN", "starting_structure": "a calculated one from the Open Quantum Materials Database"}, "values": {"magnetic_order": "ferromagnetic", "kind_of_order_is_decided_in_this_method": false, "net_moment_μB_per_formula_unit": 1.32, "magnetisation_T": 0.11, "site_moments_μB": {"Ce": 1.03}, "spin_polarisation_at_fermi_level_percent": 0, "list_of_orders_from_another_structure_or_filling": [{"order": "spins opposed in all of the Ce–Ce pairs at 4.60 Å and half at 5.87 Å", "energy_meV_per_magnetic_atom": -59}, {"order": "spins opposed in none of the Ce–Ce pairs at 4.60 Å and half at 5.87 Å", "energy_meV_per_magnetic_atom": -57}, {"order": "parallel spins", "energy_meV_per_magnetic_atom": 0}, {"order": "spins opposed in none of the Ce–Ce pairs at 4.60 Å and all at 5.87 Å", "energy_meV_per_magnetic_atom": 2.5}]}, "ground_state": {"method": "r²SCAN", "program": "dft", "energy_above_hull_meV_per_atom": 12}, "notes_on_the_results": {"notes": ["Opposed spins lay about as low or lower in the rougher runs, and that order may not have been relaxed in the structure by which parallel spins then gained, so the kind of order isn't decided.", "By their coarse meshes of k-points, the list's energies can be several meV off.", "This is the lowest state found from five collinear starts. The list's distances and energies, per Ce, are from rougher runs with fewer k-points, on the structure to which parallel spins first relaxed. With the two compared states relaxed and with the full k-points, the best other state lies 4.5 meV per Ce higher. The list leaves out the state without moments, which lies at +190.", "Parallel spins gain 63 meV per Ce by a distortion that changes the crystal's symmetry, to which an opposed order led, and the comparison allows for that. Much of that gain may come from another filling of the f orbitals, and not from the atoms' moves.", "The list is from before parallel spins gained 63 meV per Ce, so its differences hold much of that gain, and aren't couplings of the spins."]}}